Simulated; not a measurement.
{"formula": "CsK2Np3S8", "space_group": "Pc", "property": "band gap", "method": {"name": "HSE06, without phonons or spin–orbit coupling", "program": "dft", "known_error": "We have no test on such magnets, and in our tests on four magnetic dioxides of actinides HSE06 missed the measured gap by 0.3 eV on average."}, "notes": ["The least direct gap is taken within one spin.", "Spin–orbit coupling, which is left out, splits a partly filled f shell, and may change this gap markedly.", "Coordinates of k are in the reciprocal axes of the conventional cell.", "The remaining notes are on the crystal's structure and ground state.", "A partly filled 5f shell has several states in r²SCAN, and a calculation can end in one that is up to 0.1 eV per atom above the lowest, with another gap and another ranking of the magnetic orders. An order of the 5f electrons can distort a crystal far more here than it really does: in our tests it strained a cubic one by 3.5%.", "The ground state's moments on neptunium are the spins alone, without the orbital moments that spin–orbit coupling brings. The real moments on neptunium, and their order, may be quite different, or they may vanish.", "r²SCAN puts the filled 5f levels of neptunium too high and the empty ones too low, so the real gap may be much wider than r²SCAN's.", "r²SCAN+rVV10 can choose the wrong magnetic order, or give one to a crystal that really has none."], "caution": "The crystal's structure or ground state is in some doubt; see the notes after the results.", "structure": {"cell": {"a": 8.743, "b": 8.128, "c": 14.259, "beta": 118.13}, "sites": [["Cs", "2a", 0, 0.2488, 0], ["K", "2a", 0.0829, 0.2491, 0.3782], ["K", "2a", 0.1894, 0.2482, 0.7564], ["Np", "2a", 0.582, 0.2512, 0.3791], ["Np", "2a", 0.5832, 0.4995, 0.1277], ["Np", "2a", 0.584, 0.001, 0.6284], ["S", "2a", 0.3928, 0.243, 0.6327], ["S", "2a", 0.4002, 0.482, 0.4167], ["S", "2a", 0.4051, 0.0168, 0.4214], ["S", "2a", 0.4082, 0.2465, 0.1623], ["S", "2a", 0.7556, 0.0226, 0.333], ["S", "2a", 0.759, 0.4753, 0.3365], ["S", "2a", 0.7712, 0.2414, 0.1246], ["S", "2a", 0.7728, 0.2481, 0.6]], "relaxed_in": "r²SCAN+rVV10", "starting_structure": "a calculated one from the Alexandria database"}, "values": {"band_gap_eV": 1.41, "gap_type": "indirect, but nearly direct", "valence_top_at": "Γ", "conduction_bottom_at": "zone-boundary point k = (0.5, 0.5, 0)", "least_direct_gap_eV": 1.43, "least_direct_gap_at": "zone-boundary point k = (0.5, 0.5, 0)", "band_gap_with_spin_orbit_eV": null}, "ground_state": {"method": "r²SCAN+rVV10", "program": "dft", "energy_above_hull_meV_per_atom": 114, "band_gap_eV": 0.54, "band_gap_with_spin_orbit_eV": 0.45, "magnetic_order": "ferromagnetic", "kind_of_order_is_decided_in_this_method": false}, "notes_on_the_results": {"notes": ["Both edges belong to the majority spin.", "HSE06 with spin–orbit coupling isn't set up here for magnets. The change that the coupling makes in r²SCAN+rVV10 would leave a gap of 1.31 eV, but what it does to this partly filled shell there needn't hold in HSE06.", "The remaining notes are on the crystal's structure and ground state.", "The crystal's relaxation began in space group R3m with 14 atoms in the primitive cell, and didn't keep that symmetry.", "The magnetic order is undecided, since an order that lay near or below parallel spins in rougher runs has no final run on this structure.", "The ground state's band edges weren't searched for again with spin–orbit coupling, so its gap with that may be too wide."]}, "run_times": {"this_property": ["HSE06 single point with band energies, with its SCF unconverged, 2 runs (28 atoms, 8 k-points, bands at 4 k-points, spin-polarised): 2.8 to 6.0 min each on 32 vCPUs (Intel Xeon).", "PBEsol+U single point, 6 runs (28 atoms, 4 k-points, spin-polarised): 1.7 to 19 min each on 4 vCPUs (Intel Xeon), summing to 34 min.", "PBEsol+U search for the lowest filling of the orbitals (28 atoms, 4 k-points, spin-polarised, light settings): 12 min on 4 vCPUs (Intel Xeon).", "HSE06 single point with band energies (28 atoms, 8 k-points, bands at 4 k-points, spin-polarised): 32 min on 32 vCPUs (Intel Xeon).", "Together these used 25 vCPU-hours."]}}